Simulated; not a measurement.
{"formula": "Ca2ZnSi2", "space_group": "C2/m", "property": "plasma frequency and Fermi velocity", "method": {"name": "r²SCAN", "program": "The DFT code and BoltzTraP2 26.3.1", "known_error": "In our tests on 28 metals, its plasma frequencies missed the measured ones by 13% in the median and were mostly too high, most of all in the magnets Fe and FeSn, at 1.7 and 2.6 times the measured."}, "notes": ["BoltzTraP2 interpolated the bands from 765 irreducible k-points. The sums over the Fermi surface are at 300 K, without spin–orbit coupling. The plasma frequency is Drude's, unscreened. All electrons are taken to have one mean free path λ, which isn't calculated. Correlations that make electrons heavier are left out.", "These are the figures of the magnetic order that is given, and can change much with that order."], "caution": "The crystal's structure or ground state is in some doubt; see the notes after the results.", "values": {"plasma_frequency_eV": 2.17, "rms_fermi_velocity_1e5_m_per_s": 3.87, "resistivity_times_mean_free_path_1e-16_ohm_m2": 47.3, "lowest_plasma_frequency_eV": 1.25, "highest_plasma_frequency_eV": 3.17, "resistivity_times_mean_free_path_along_best_axis_1e-16_ohm_m2": 25.1, "resistivity_times_mean_free_path_along_worst_axis_1e-16_ohm_m2": 105, "spin_polarisation_of_current_percent": 26}, "structure": {"cell": {"a": 10.98, "b": 4.251, "c": 10.58, "beta": 116.2}, "sites": [["Ca", "4i", 0.1043, 0, 0.4053], ["Ca", "4i", 0.2879, 0, 0.846], ["Zn", "4i", 0.4378, 0, 0.1842], ["Si", "4i", 0.0382, 0, 0.9126], ["Si", "4i", 0.3915, 0, 0.3929]], "relaxed_in": "r²SCAN", "starting_structure": "a calculated one from the Alexandria database"}, "ground_state": {"method": "r²SCAN", "program": "dft", "energy_above_hull_meV_per_atom": 57, "magnetic_order": "ferromagnetic"}, "notes_on_the_results": {"notes": ["The plasma frequency is 3.17 eV along b, 1.58 at 5° from c and 1.25 at 5° from the normal to the bc plane, with a root mean square of 2.17.", "The resistivity times λ is 25.1 × 10⁻¹⁶ Ω m² along b, 70.9 at 6° from c and 105 at 6° from the normal to the bc plane, with a harmonic mean of 47.3.", "The mean plasma frequency is 1.72 eV for the majority spin and 1.32 eV for the minority spin, which add in squares. In these sums the two spins have 0.22 and 0.04 states per eV and atom, with root-mean-square velocities of 3.35 and 5.88 × 10⁵ m/s. With one relaxation time, the current's spin polarisation is 26%, in favour of the majority spin.", "The remaining notes are on the crystal's structure and ground state.", "DFT often gives a metal weak moments that the real one lacks, so this one's may not be real."]}, "run_times": {"this_property": ["r²SCAN single point with band energies, 5 runs (10 atoms, 480 k-points, spin-polarised): from 22 s (bands at 320 k-points) to 43 s (bands at 765 k-points) on 16 vCPUs (AMD EPYC), summing to 2.7 min.", "BoltzTraP2, band interpolation and Boltzmann transport, 3 runs (10 atoms, 8 bands): from 3 s (112 irreducible k-points) to 5 s (765 irreducible k-points) on 4 vCPUs (Intel Xeon), summing to 12 s.", "Together these used 44 vCPU-minutes."]}}